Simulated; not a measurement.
{"formula": "Zr4Rh2N", "space_group": "Fd-3m", "property": "electric field gradients and quadrupole couplings", "method": {"name": "r²SCAN", "program": "dft", "known_error": "In our tests on 74 crystals, 83 quadrupole couplings of various elements lay typically 10% from the measured ones, and within 25% four times in five, though small ones can be far off."}, "notes": ["The gradients are for atoms at rest. Vzz is the tensor's principal value of largest size. A coupling is the size of eQVzz/h, for the isotope's tabulated quadrupole moment Q (Stone, IAEA, INDC(NDS)-0833, 2021). A site's number counts its element's sites in the structure's order."], "caution": "Some of these results are doubtful; see the notes after them.", "structure": {"origin_choice": 2, "cell": {"a": 12.393}, "sites": [["Zr", "16c", 0, 0, 0], ["Zr", "48f", 0.4421, 0.125, 0.125], ["Rh", "32e", 0.2163, 0.2163, 0.2163], ["N", "16d", 0.5, 0.5, 0.5]], "relaxed_in": "r²SCAN", "starting_structure": "a calculated one from the Materials Project"}, "values": {"sites": {"Zr1": {"Vzz_1e21_V_per_m2": -2.03, "asymmetry": 0.0, "isotope": "91Zr", "quadrupole_coupling_size_MHz": 8.64, "highest_NQR_line_MHz": 2.59}, "Zr2": {"Vzz_1e21_V_per_m2": 7.16, "asymmetry": 0.42, "isotope": "91Zr", "quadrupole_coupling_size_MHz": 30.5, "highest_NQR_line_MHz": 8.85}, "Rh": {"Vzz_1e21_V_per_m2": 3.26, "asymmetry": 0.0}, "N": {"Vzz_1e21_V_per_m2": 0.51, "asymmetry": 0.0, "Vzz_axis": "along ⟨111⟩", "isotope": "14N", "quadrupole_coupling_size_MHz": 0.251, "highest_NQR_line_MHz": 0.188}}}, "ground_state": {"method": "r²SCAN", "program": "dft", "energy_above_hull_meV_per_atom": 0, "magnetic_order": "none"}, "notes_on_the_results": {"notes": ["Among the atoms of N, Vzz lies along 4 different directions.", "By Löwdin's projections, N's p orbital along the axis of Vzz holds 1.40 electrons, and the two across it 1.42 each on average. These counts move charge from anions to cations, so they compare only between sites with like neighbours, and to about 0.03 electron. In our tests an imbalance of under 0.2 electron followed the gradient poorly.", "At Zr1, Zr2 and Rh, a coarser mesh of k-points may change the gradient by up to a quarter, or by 0.04 × 10²¹ V/m² where it is small."]}, "run_times": {"this_property": ["r²SCAN single point with electric field gradients (28 atoms, 6×6×6 k-mesh): 18 s on 16 vCPUs (AMD EPYC).", "r²SCAN single point with electric field gradients (28 atoms, 5×5×5 k-mesh): 25 s on 4 vCPUs (AMD EPYC).", "r²SCAN single point (28 atoms, 6×6×6 k-mesh): 17 s on 16 vCPUs (AMD EPYC).", "Together these used 11 vCPU-minutes."]}}